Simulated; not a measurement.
{"formula": "C7H8N2O", "space_group": "C2/c", "property": "orbital make-up of the electronic states", "method": {"name": "r²SCAN+rVV10, with Löwdin's projections of the states", "program": "our DFT code", "known_error": "In our tests on 61 crystals, our DFT code and VASP agreed within 0.05 eV on a centre and 1 point on a share nine times in ten, but another choice of orbitals often changes a share by 10 to 60% of itself, and typically moves a centre by 0.1 eV, or by 0.3 for an early metal's d and 0.7 for a metal's p."}, "notes": ["Our DFT code projects the states on free atoms' orbitals, made orthogonal by Löwdin's method, and our own script averages over energy, so counts and shares are approximate.", "A shell's centre is the mean energy of the middle 80% of its filled states, over all its element's atoms, and its marks are the means around their 10% and 90% points. Its count includes its share of the bonds, so a formally empty shell has one too.", "Energies are from the valence-band top, and states are counted down to −12 eV. A shell may have gaps between its marks, so its centre is a mean and needn't be a level. Weight in a distant band can pull a mark far out, and the centre too.", "The shares of the highest filled and the lowest empty state are means over any states that are degenerate with them. Those within 0.3 eV can differ, since a flatter band nearby can outweigh that state.", "The rest of the states lies in shells that aren't named, such as most elements' outer s, or in no orbital, as between the atoms.", "The remaining notes are on the crystal's structure and ground state.", "In a crystal of molecules, the gap in r²SCAN+rVV10 was typically 35 to 45% narrower than by G₀W₀ in our tests."], "caution": "Some of these results are doubtful; see the notes after them.", "values": {"filled_shells": {"C 2p": {"electrons_per_atom": 2.7, "centre_eV": -5.07, "lower_mark_eV": -9.5, "upper_mark_eV": -1.2}, "H 1s": {"electrons_per_atom": 0.7, "centre_eV": -5.74, "lower_mark_eV": -9.7, "upper_mark_eV": -3.3}, "O 2p": {"electrons_per_atom": 4.7, "centre_eV": -2.96, "lower_mark_eV": -6.6, "upper_mark_eV": -0.4}, "N 2p": {"electrons_per_atom": 3.7, "centre_eV": -4.8, "lower_mark_eV": -10.2, "upper_mark_eV": -0.7}}, "shares_within_0.3_eV_of_the_valence_band_top_percent": {"C 2p": 56, "N 2p": 26, "O 2p": 15, "H 1s": 1, "the rest": 2}, "shares_within_0.3_eV_of_the_conduction_band_bottom_percent": {"C 2p": 68, "N 2p": 23, "O 2p": 1, "H 1s": 1, "the rest": 6}, "shares_of_the_highest_filled_state_percent": {"C 2p": 63, "N 2p": 26, "O 2p": 9, "the rest": 1}, "shares_of_the_lowest_empty_state_percent": {"C 2p": 68, "N 2p": 24, "H 1s": 1, "the rest": 6}}, "structure": {"cell": {"a": 15.092, "b": 7.227, "c": 11.837, "beta": 92.79}, "sites": [["C", "8f", 0.0894, 0.1564, 0.1413], ["C", "8f", 0.0883, 0.3315, 0.5766], ["C", "8f", 0.1166, 0.3429, 0.69], ["C", "8f", 0.1362, 0.104, 0.0366], ["C", "8f", 0.142, 0.4029, 0.4956], ["C", "8f", 0.2227, 0.4858, 0.5296], ["C", "8f", 0.2562, -0.0027, 0.854], ["H", "8f", 0.0325, 0.0642, 0.1472], ["H", "8f", 0.0259, 0.2636, 0.5532], ["H", "8f", 0.0636, 0.2968, 0.1305], ["H", "8f", 0.0784, 0.2836, 0.7565], ["H", "8f", 0.1313, 0.15, 0.2187], ["H", "8f", 0.1229, 0.3934, 0.4062], ["H", "8f", 0.1962, 0.066, 0.8238], ["H", "8f", 0.2518, 0.0588, 0.1339], ["O", "8f", 0.0967, 0.1065, 0.9432], ["N", "8f", 0.1925, 0.4256, 0.7235], ["N", "8f", 0.2228, 0.0522, 0.0528]], "relaxed_in": "r²SCAN+rVV10", "starting_structure": "a measured one from the Crystallography Open Database"}, "ground_state": {"method": "r²SCAN+rVV10", "program": "our DFT code", "energy_above_hull_meV_per_atom": 167, "magnetic_order": "none"}, "notes_on_the_results": {"notes": ["What a shell has below the lowest energy that is counted, as in the 2s bands of N, O and F, is left out, so its count can be short. That limit may run through a band here, so the marks and centres of N 2p may depend on it.", "The remaining notes are on the crystal's structure and ground state.", "Its volume ends 8% smaller and its cell's b ends 7% shorter than in the measured structure from which it began. The calculation leaves out thermal and zero-point expansion."]}, "run_times": {"this_property": ["Our DFT code, r²SCAN+rVV10 single point with density of states (72 atoms, 48 k-points, 405-point k-mesh for the density of states): 3.4 min on 16 vCPUs (Intel Xeon)."]}}